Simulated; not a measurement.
{"formula": "Cs2CdZnCl6", "space_group": "Fm-3m", "property": "orbital make-up of the electronic states", "method": {"name": "r²SCAN+rVV10, with Löwdin's projections of the states", "program": "our DFT code", "known_error": "In our tests on 61 crystals, our DFT code and VASP agreed within 0.05 eV on a centre and 1 point on a share nine times in ten, but another choice of orbitals often changes a share by 10 to 60% of itself, and typically moves a centre by 0.1 eV, or by 0.3 for an early metal's d and 0.7 for a metal's p."}, "notes": ["Our DFT code projects the states on free atoms' orbitals, made orthogonal by Löwdin's method, and our own script averages over energy, so counts and shares are approximate.", "A shell's centre is the mean energy of the middle 80% of its filled states, over all its element's atoms, and its marks are the means around their 10% and 90% points. Its count includes its share of the bonds, so a formally empty shell has one too.", "In our tests against measurement (in arXiv:1505.05245 and arXiv:2007.11150), r²SCAN put the d states of Zn and Cd 1.6 to 3.2 eV too high.", "Energies are from the valence-band top, and states are counted down to −17 eV. A shell may have gaps between its marks, so its centre is a mean and needn't be a level. Weight in a distant band can pull a mark far out, and the centre too.", "The shares of the highest filled and the lowest empty state are means over any states that are degenerate with them. Those within 0.3 eV can differ, since a flatter band nearby can outweigh that state.", "The empty d shell of Cs isn't projected on, so the other atoms' shares take in part of that weight.", "These states are calculated without spin–orbit coupling, which would split Cs 5p.", "The remaining notes are on the crystal's structure and ground state.", "The gap of a halide in r²SCAN+rVV10 is typically 25 to 35% too narrow, by our tests."], "caution": "Some of these results are doubtful; see the notes after them.", "structure": {"cell": {"a": 10.182}, "sites": [["Cs", "8c", 0.25, 0.25, 0.25], ["Cd", "4a", 0, 0, 0], ["Zn", "4b", 0.5, 0.5, 0.5], ["Cl", "24e", 0.2577, 0, 0]], "relaxed_in": "r²SCAN+rVV10", "starting_structure": "a calculated one from the Alexandria database"}, "values": {"filled_shells": {"Cs 5p": {"electrons_per_atom": 6.0, "centre_eV": -5.7, "lower_mark_eV": -5.8, "upper_mark_eV": -5.1}, "Cd 4d": {"electrons_per_atom": 10.0, "centre_eV": -6.82, "lower_mark_eV": -7.0, "upper_mark_eV": -6.3}, "Zn 3d": {"electrons_per_atom": 10.0, "centre_eV": -5.09, "lower_mark_eV": -5.3, "upper_mark_eV": -4.4}, "Cl 3p": {"electrons_per_atom": 5.7, "centre_eV": -1.23, "lower_mark_eV": -3.6, "upper_mark_eV": -0.3}}, "shares_within_0.3_eV_of_the_valence_band_top_percent": {"Cl 3p": 96, "Zn 3d": 2, "Cd 4d": 2, "the rest": 1}, "shares_within_0.3_eV_of_the_conduction_band_bottom_percent": {"Cl 3p": 4, "the rest": 96}, "shares_of_the_highest_filled_state_percent": {"Cl 3p": 88, "Zn 3d": 6, "Cd 4d": 5}, "shares_of_the_lowest_empty_state_percent": {"the rest": 100}}, "ground_state": {"method": "r²SCAN+rVV10", "program": "our DFT code", "energy_above_hull_meV_per_atom": 21, "magnetic_order": "none"}, "notes_on_the_results": {"notes": ["The highest energy at which Cs 5p holds most of the states is −5.54 eV, and the next band begins 0.10 eV above that.", "The rest of the states lies in shells that aren't named, such as most elements' outer s, or in no orbital, as between the atoms. At the conduction-band bottom it is so large that the named shells are a poor description. Most metals' empty p shells aren't projected on, so their neighbours' counts and shares take in part of that weight."]}, "run_times": {"this_property": ["Our DFT code, r²SCAN+rVV10 single point with density of states (10 atoms, 5×5×5 k-mesh, 10×10×10 k-mesh for the density of states): 11 s on 16 vCPUs (Intel Xeon)."]}}